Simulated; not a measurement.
{"formula": "ScVO2Cl2", "space_group": "Pmm2", "property": "band gap", "method": {"name": "HSE06, without phonons or spin–orbit coupling", "program": "dft", "known_error": "In our tests on seven magnetic oxides of Ti or V, HSE06's gap was 0.9 to 2.2 eV wider than the measured one."}, "notes": ["Whether the gap is direct is judged in the zone of the magnetic cell, which is twice as large as the crystal's primitive cell and folds its bands.", "Excitations within a partly filled d shell can absorb light far below this gap.", "The remaining notes are on the crystal's structure and ground state.", "r²SCAN+U+rVV10 can choose the wrong magnetic order, or give one to a crystal that really has none."], "structure": {"cell": {"a": 3.403, "b": 3.846, "c": 7.982}, "sites": [["Sc", "1a", 0, 0, 0], ["V", "1d", 0.5, 0.5, 0.2327], ["O", "1b", 0, 0.5, 0.0791], ["O", "1c", 0.5, 0, 0.162], ["Cl", "1b", 0, 0.5, 0.4426], ["Cl", "1c", 0.5, 0, 0.7718]], "relaxed_in": "r²SCAN+U+rVV10 (U = 1 eV on V)", "starting_structure": "a calculated one from the Open Quantum Materials Database"}, "values": {"band_gap_eV": 2.84, "gap_type": "indirect", "least_direct_gap_eV": 2.94, "sizes_of_the_largest_moments_within_atomic_spheres_μB": {"V": 1.56}}, "ground_state": {"method": "r²SCAN+U+rVV10", "program": "dft", "energy_above_hull_meV_per_atom": 28, "band_gap_eV": 1.33, "magnetic_order": "antiferromagnetic"}, "run_times": {"this_property": ["HSE06 single point with band energies (12 atoms, 32 k-points, bands at 2 k-points, spin-polarised): 28 s on 16 vCPUs (Intel Xeon)."]}}